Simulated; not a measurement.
{"series": "XPS lines: the dangling bond left at site 122 in a stack of nitrided SiO₂ on Si(110), and in stacks of the same bonding, by the channel's share of Ge", "what_changes": "the channel's share of Ge. The atom with the hole differs too, as each member says", "about": "These values are gathered from the members' own records, and the series may have further members that aren't given here. A pair of members is compared in the methods that have both. The methods disagree on it if two put it in opposite orders, each by more than any stated margin, and it's otherwise too close to tell if one is within that margin. Signs are counted likewise. A percentage is null where the mean size is within the margin. Agreement between methods doesn't show that they're right.", "quantities": [{"quantity": "the change that the defect makes in an atom's O 1s binding energy, in eV, with the defect in charge −1", "methods_and_checks": [{"for": ["0%: a dangling bond on Si, backed by three Si (a centre of the Pb family) (built at H122), 0.6 Å into the Si from interface 2: O233, 3.4 Å from the defect's centre, with bonds to two Si"], "about": "XPS binding energies by ΔSCF in VASP 6.6.1, with plane waves to 420 eV and PAW potentials, in the screened hybrid HSE06, the meta-GGA r²SCAN and the GGA PBEsol, each self-consistent. A binding energy is the total energy with one core electron taken from one atom, less the ground state's, with the atoms held. The valence electrons relax about the hole. The hole is spherical and has no spin, and the other core electrons are frozen, so there are no multiplets, spin–orbit splittings, satellites or widths. The structures were relaxed beforehand in our DFT code's HSE06. The runs have the one k-point (¼, ¼, ¼). The electron leaves the cell, and the hole's periodic images are removed by this study's own solution of Komsa and Pasquarello's model, with the layers' calculated optical permittivities. That leaves a lone hole at its nearest interface, with the thick layer on each side going on for ever, and with any layer of under 8.5 Å between them as it is. No layer has free carriers. The defect has the lowest form that a search found near its site, from starts that were built by rule or proposed by learned potentials. It's named as it was built, and its bonds show what it became. Only a few of the added and near atoms have a hole. Most near ones were picked for a bond to an added atom or for the largest change of their potential in our DFT code, so they aren't typical. Each charge has the spin that a search for lower electronic states found in our DFT code, and keeps it with the hole. Of the charges that stayed at the defect, those given are up to three that HSE06 has lowest as the Fermi level crosses the gap of Si, with the one at its top, and the neutral one of a bare O vacancy. None under −4 was tried, and those over +4 only for some impurities and added protons. The defect's own images are removed by that model too, with static permittivities, and its cell is lined up with the clean stack at the far atoms. Each binding energy is calculated as a difference from the same line in a gas, and put on an absolute scale by the measured O 1s at 539.9 eV in H₂O (as given in Huang, J. Chem. Theory Comput., 20, 7990, 2024). A shift uses no measured value. The valence edge of Si is its bulk's, at the layer's middle in the clean stack, in each functional's own bands, and a crystal's includes spin–orbit coupling. Its distance from this cell's last filled level is our DFT code's, with r²SCAN's for PBEsol. A measurement from the Fermi level is higher by that level's height over the edge. Against measurements, this study's HSE06 values (r²SCAN's at metals) were off on average by 0.32 eV (28.4%) in 55 shifts of atoms at interfaces or defects (with the right sign in 50 of the 51 of 0.3 eV or more), 0.33 eV (12.1%) in 16 shifts between layers (with the right sign in 16 of the 16 of 0.3 eV or more) and 0.42 eV (42% of a typical shift of 1 eV) in 38 lines counted from another element's or from a metal's Fermi level. Our marks are 25% with nine right signs in ten for each of the first two groups, and 0.5 eV for the third. By those, the first misses. Without GeO₂'s values, whose miss led us to change Ge's PAW file, the first group was 0.29 eV (26.6%) off, and the first misses. 49 more measured values have no calculated one. A measured peak's assignment to a bonding is itself often inferred, and some were measured on another shell, as Ga's and Ge's 3d. Of the shifts in the first two groups, O's 12 were 0.50 eV (32.1%) off. As a test of the frozen core, HSE06's shifts between gas molecules were set against all-electron ΔSCF in PySCF: O 1s was, on average over 15 shifts, 0.02 eV (1%) off. Each value is one atom's, in one small model, and atoms of one bonding differ by a few tenths of an eV in a glass. The core is frozen but for the hole."}, {"for": ["25%: a dangling bond on Si, backed by two Si and one Ge (built at H122), 0.6 Å into the Si₀.₇₅Ge₀.₂₅ from interface 2: O233, 3.4 Å from the defect's centre, with bonds to two Si"], "about": "XPS binding energies by ΔSCF in VASP 6.6.1, with plane waves to 420 eV and PAW potentials, in the screened hybrid HSE06, the meta-GGA r²SCAN and the GGA PBEsol, each self-consistent. A binding energy is the total energy with one core electron taken from one atom, less the ground state's, with the atoms held. The valence electrons relax about the hole. The hole is spherical and has no spin, and the other core electrons are frozen, so there are no multiplets, spin–orbit splittings, satellites or widths. The structures were relaxed beforehand in our DFT code's HSE06. The runs have the one k-point (¼, ¼, ¼). The electron leaves the cell, and the hole's periodic images are removed by this study's own solution of Komsa and Pasquarello's model, with the layers' calculated optical permittivities. That leaves a lone hole at its nearest interface, with the thick layer on each side going on for ever, and with any layer of under 8.5 Å between them as it is. No layer has free carriers. The defect has the lowest form that a search found near its site, from starts that were built by rule or proposed by learned potentials. It's named as it was built, and its bonds show what it became. Only a few of the added and near atoms have a hole. Most near ones were picked for a bond to an added atom or for the largest change of their potential in our DFT code, so they aren't typical. Each charge has the spin that a search for lower electronic states found in our DFT code, and keeps it with the hole. Of the charges that stayed at the defect, those given are up to three that HSE06 has lowest as the Fermi level crosses the gap of Si₀.₇₅Ge₀.₂₅, with the one at its top, and the neutral one of a bare O vacancy. None under −4 was tried, and those over +4 only for some impurities and added protons. The defect's own images are removed by that model too, with static permittivities, and its cell is lined up with the clean stack at the far atoms. Each binding energy is calculated as a difference from the same line in a gas, and put on an absolute scale by the measured O 1s at 539.9 eV in H₂O (as given in Huang, J. Chem. Theory Comput., 20, 7990, 2024). A shift uses no measured value. The valence edge of Si₀.₇₅Ge₀.₂₅ is its bulk's, at the layer's middle in the clean stack, in each functional's own bands, and a crystal's includes spin–orbit coupling. Its distance from this cell's last filled level is our DFT code's, with r²SCAN's for PBEsol. A measurement from the Fermi level is higher by that level's height over the edge. Against measurements, this study's HSE06 values (r²SCAN's at metals) were off on average by 0.32 eV (28.4%) in 55 shifts of atoms at interfaces or defects (with the right sign in 50 of the 51 of 0.3 eV or more), 0.33 eV (12.1%) in 16 shifts between layers (with the right sign in 16 of the 16 of 0.3 eV or more) and 0.42 eV (42% of a typical shift of 1 eV) in 38 lines counted from another element's or from a metal's Fermi level. Our marks are 25% with nine right signs in ten for each of the first two groups, and 0.5 eV for the third. By those, the first misses. Without GeO₂'s values, whose miss led us to change Ge's PAW file, the first group was 0.29 eV (26.6%) off, and the first misses. 49 more measured values have no calculated one. A measured peak's assignment to a bonding is itself often inferred, and some were measured on another shell, as Ga's and Ge's 3d. Of the shifts in the first two groups, O's 12 were 0.50 eV (32.1%) off. As a test of the frozen core, HSE06's shifts between gas molecules were set against all-electron ΔSCF in PySCF: O 1s was, on average over 15 shifts, 0.02 eV (1%) off. Each value is one atom's, in one small model, and atoms of one bonding differ by a few tenths of an eV in a glass. The core is frozen but for the hole."}], "members": [{"member": "0%: a dangling bond on Si, backed by three Si (a centre of the Pb family) (built at H122), 0.6 Å into the Si from interface 2: O233, 3.4 Å from the defect's centre, with bonds to two Si", "HSE06": -0.59, "r²SCAN": -0.56, "PBEsol": -0.48}, {"member": "25%: a dangling bond on Si, backed by two Si and one Ge (built at H122), 0.6 Å into the Si₀.₇₅Ge₀.₂₅ from interface 2: O233, 3.4 Å from the defect's centre, with bonds to two Si", "HSE06": -0.57, "r²SCAN": -0.54, "PBEsol": -0.46}], "agreement": {"margin": 0.1, "all methods": {"on_each_member's_sign": {"agree": 2, "disagree": 0}, "on_each_pair's_order": {"agree": 0, "disagree": 0, "too_close_to_tell": 1}}, "r²SCAN against HSE06": {"on_each_member's_sign": {"agree": 2, "disagree": 0}, "on_each_pair's_order": {"agree": 0, "disagree": 0, "too_close_to_tell": 1}, "mean_difference": 0.03, "mean_absolute_difference_as_percent_of_the_mean_size": 5.2, "mean_absolute_difference_in_changes_between_members_as_percent_of_their_mean_size": null}, "PBEsol against HSE06": {"on_each_member's_sign": {"agree": 2, "disagree": 0}, "on_each_pair's_order": {"agree": 0, "disagree": 0, "too_close_to_tell": 1}, "mean_difference": 0.11, "mean_absolute_difference_as_percent_of_the_mean_size": 19.0, "mean_absolute_difference_in_changes_between_members_as_percent_of_their_mean_size": null}}}, {"quantity": "the change that the defect makes in an atom's Si 2p binding energy, in eV, with the defect in charge −1", "methods_and_checks": [{"for": ["0%: a dangling bond on Si, backed by three Si (a centre of the Pb family) (built at H122), 0.6 Å into the Si from interface 2: Si12, 0.0 Å from the defect's centre, with bonds to three Si"], "about": "XPS binding energies by ΔSCF in VASP 6.6.1, with plane waves to 420 eV and PAW potentials, in the screened hybrid HSE06, the meta-GGA r²SCAN and the GGA PBEsol, each self-consistent. A binding energy is the total energy with one core electron taken from one atom, less the ground state's, with the atoms held. The valence electrons relax about the hole. The hole is spherical and has no spin, and the other core electrons are frozen, so there are no multiplets, spin–orbit splittings, satellites or widths. The structures were relaxed beforehand in our DFT code's HSE06. The runs have the one k-point (¼, ¼, ¼). The electron leaves the cell, and the hole's periodic images are removed by this study's own solution of Komsa and Pasquarello's model, with the layers' calculated optical permittivities. That leaves a lone hole at its nearest interface, with the thick layer on each side going on for ever, and with any layer of under 8.5 Å between them as it is. No layer has free carriers. The defect has the lowest form that a search found near its site, from starts that were built by rule or proposed by learned potentials. It's named as it was built, and its bonds show what it became. Only a few of the added and near atoms have a hole. Most near ones were picked for a bond to an added atom or for the largest change of their potential in our DFT code, so they aren't typical. Each charge has the spin that a search for lower electronic states found in our DFT code, and keeps it with the hole. Of the charges that stayed at the defect, those given are up to three that HSE06 has lowest as the Fermi level crosses the gap of Si, with the one at its top, and the neutral one of a bare O vacancy. None under −4 was tried, and those over +4 only for some impurities and added protons. The defect's own images are removed by that model too, with static permittivities, and its cell is lined up with the clean stack at the far atoms. Each binding energy is calculated as a difference from the same line in a gas, and put on an absolute scale by the measured Si 2p at 107.3 eV in SiH₄ (as given in Ozaki, arXiv:1607.05544, 2016). A shift uses no measured value. The valence edge of Si is its bulk's, at the layer's middle in the clean stack, in each functional's own bands, and a crystal's includes spin–orbit coupling. Its distance from this cell's last filled level is our DFT code's, with r²SCAN's for PBEsol. A measurement from the Fermi level is higher by that level's height over the edge. Against measurements, this study's HSE06 values (r²SCAN's at metals) were off on average by 0.32 eV (28.4%) in 55 shifts of atoms at interfaces or defects (with the right sign in 50 of the 51 of 0.3 eV or more), 0.33 eV (12.1%) in 16 shifts between layers (with the right sign in 16 of the 16 of 0.3 eV or more) and 0.42 eV (42% of a typical shift of 1 eV) in 38 lines counted from another element's or from a metal's Fermi level. Our marks are 25% with nine right signs in ten for each of the first two groups, and 0.5 eV for the third. By those, the first misses. Without GeO₂'s values, whose miss led us to change Ge's PAW file, the first group was 0.29 eV (26.6%) off, and the first misses. 49 more measured values have no calculated one. A measured peak's assignment to a bonding is itself often inferred, and some were measured on another shell, as Ga's and Ge's 3d. Of the shifts in the first two groups, Si's 36 were 0.20 eV (10.8%) off. As a test of the frozen core, HSE06's shifts between gas molecules were set against all-electron ΔSCF in PySCF: Si 2p was, on average over 5 shifts, 0.26 eV (12%) too large. Each value is one atom's, in one small model, and atoms of one bonding differ by a few tenths of an eV in a glass. The core is frozen but for the hole."}, {"for": ["25%: a dangling bond on Si, backed by two Si and one Ge (built at H122), 0.6 Å into the Si₀.₇₅Ge₀.₂₅ from interface 2: Si12, 0.0 Å from the defect's centre, with bonds to two Si and one Ge"], "about": "XPS binding energies by ΔSCF in VASP 6.6.1, with plane waves to 420 eV and PAW potentials, in the screened hybrid HSE06, the meta-GGA r²SCAN and the GGA PBEsol, each self-consistent. A binding energy is the total energy with one core electron taken from one atom, less the ground state's, with the atoms held. The valence electrons relax about the hole. The hole is spherical and has no spin, and the other core electrons are frozen, so there are no multiplets, spin–orbit splittings, satellites or widths. The structures were relaxed beforehand in our DFT code's HSE06. The runs have the one k-point (¼, ¼, ¼). The electron leaves the cell, and the hole's periodic images are removed by this study's own solution of Komsa and Pasquarello's model, with the layers' calculated optical permittivities. That leaves a lone hole at its nearest interface, with the thick layer on each side going on for ever, and with any layer of under 8.5 Å between them as it is. No layer has free carriers. The defect has the lowest form that a search found near its site, from starts that were built by rule or proposed by learned potentials. It's named as it was built, and its bonds show what it became. Only a few of the added and near atoms have a hole. Most near ones were picked for a bond to an added atom or for the largest change of their potential in our DFT code, so they aren't typical. Each charge has the spin that a search for lower electronic states found in our DFT code, and keeps it with the hole. Of the charges that stayed at the defect, those given are up to three that HSE06 has lowest as the Fermi level crosses the gap of Si₀.₇₅Ge₀.₂₅, with the one at its top, and the neutral one of a bare O vacancy. None under −4 was tried, and those over +4 only for some impurities and added protons. The defect's own images are removed by that model too, with static permittivities, and its cell is lined up with the clean stack at the far atoms. Each binding energy is calculated as a difference from the same line in a gas, and put on an absolute scale by the measured Si 2p at 107.3 eV in SiH₄ (as given in Ozaki, arXiv:1607.05544, 2016). A shift uses no measured value. The valence edge of Si₀.₇₅Ge₀.₂₅ is its bulk's, at the layer's middle in the clean stack, in each functional's own bands, and a crystal's includes spin–orbit coupling. Its distance from this cell's last filled level is our DFT code's, with r²SCAN's for PBEsol. A measurement from the Fermi level is higher by that level's height over the edge. Against measurements, this study's HSE06 values (r²SCAN's at metals) were off on average by 0.32 eV (28.4%) in 55 shifts of atoms at interfaces or defects (with the right sign in 50 of the 51 of 0.3 eV or more), 0.33 eV (12.1%) in 16 shifts between layers (with the right sign in 16 of the 16 of 0.3 eV or more) and 0.42 eV (42% of a typical shift of 1 eV) in 38 lines counted from another element's or from a metal's Fermi level. Our marks are 25% with nine right signs in ten for each of the first two groups, and 0.5 eV for the third. By those, the first misses. Without GeO₂'s values, whose miss led us to change Ge's PAW file, the first group was 0.29 eV (26.6%) off, and the first misses. 49 more measured values have no calculated one. A measured peak's assignment to a bonding is itself often inferred, and some were measured on another shell, as Ga's and Ge's 3d. Of the shifts in the first two groups, Si's 36 were 0.20 eV (10.8%) off. As a test of the frozen core, HSE06's shifts between gas molecules were set against all-electron ΔSCF in PySCF: Si 2p was, on average over 5 shifts, 0.26 eV (12%) too large. Each value is one atom's, in one small model, and atoms of one bonding differ by a few tenths of an eV in a glass. The core is frozen but for the hole."}], "members": [{"member": "0%: a dangling bond on Si, backed by three Si (a centre of the Pb family) (built at H122), 0.6 Å into the Si from interface 2: Si12, 0.0 Å from the defect's centre, with bonds to three Si", "HSE06": -1.56, "r²SCAN": -1.54, "PBEsol": -1.31}, {"member": "25%: a dangling bond on Si, backed by two Si and one Ge (built at H122), 0.6 Å into the Si₀.₇₅Ge₀.₂₅ from interface 2: Si12, 0.0 Å from the defect's centre, with bonds to two Si and one Ge", "HSE06": -1.49, "r²SCAN": -1.47, "PBEsol": -1.24}], "agreement": {"margin": 0.1, "all methods": {"on_each_member's_sign": {"agree": 2, "disagree": 0}, "on_each_pair's_order": {"agree": 0, "disagree": 0, "too_close_to_tell": 1}}, "r²SCAN against HSE06": {"on_each_member's_sign": {"agree": 2, "disagree": 0}, "on_each_pair's_order": {"agree": 0, "disagree": 0, "too_close_to_tell": 1}, "mean_difference": 0.02, "mean_absolute_difference_as_percent_of_the_mean_size": 1.3, "mean_absolute_difference_in_changes_between_members_as_percent_of_their_mean_size": null}, "PBEsol against HSE06": {"on_each_member's_sign": {"agree": 2, "disagree": 0}, "on_each_pair's_order": {"agree": 0, "disagree": 0, "too_close_to_tell": 1}, "mean_difference": 0.25, "mean_absolute_difference_as_percent_of_the_mean_size": 16.4, "mean_absolute_difference_in_changes_between_members_as_percent_of_their_mean_size": null}}}, {"quantity": "the change that the defect makes in an atom's O 1s binding energy, in eV, with the defect in charge 0", "methods_and_checks": [{"for": ["0%: a dangling bond on Si, backed by three Si (a centre of the Pb family) (built at H122), 1.0 Å into the Si from interface 2: O233, 3.4 Å from the defect's centre, with bonds to two Si"], "about": "XPS binding energies by ΔSCF in VASP 6.6.1, with plane waves to 420 eV and PAW potentials, in the screened hybrid HSE06, the meta-GGA r²SCAN and the GGA PBEsol, each self-consistent. A binding energy is the total energy with one core electron taken from one atom, less the ground state's, with the atoms held. The valence electrons relax about the hole. The hole is spherical and has no spin, and the other core electrons are frozen, so there are no multiplets, spin–orbit splittings, satellites or widths. The structures were relaxed beforehand in our DFT code's HSE06. The runs have the one k-point (¼, ¼, ¼). The electron leaves the cell, and the hole's periodic images are removed by this study's own solution of Komsa and Pasquarello's model, with the layers' calculated optical permittivities. That leaves a lone hole at its nearest interface, with the thick layer on each side going on for ever, and with any layer of under 8.5 Å between them as it is. No layer has free carriers. The defect has the lowest form that a search found near its site, from starts that were built by rule or proposed by learned potentials. It's named as it was built, and its bonds show what it became. Only a few of the added and near atoms have a hole. Most near ones were picked for a bond to an added atom or for the largest change of their potential in our DFT code, so they aren't typical. Each charge has the spin that a search for lower electronic states found in our DFT code, and keeps it with the hole. Of the charges that stayed at the defect, those given are up to three that HSE06 has lowest as the Fermi level crosses the gap of Si, with the one at its top, and the neutral one of a bare O vacancy. None under −4 was tried, and those over +4 only for some impurities and added protons. The defect's own images are removed by that model too, with static permittivities, and its cell is lined up with the clean stack at the far atoms. Each binding energy is calculated as a difference from the same line in a gas, and put on an absolute scale by the measured O 1s at 539.9 eV in H₂O (as given in Huang, J. Chem. Theory Comput., 20, 7990, 2024). A shift uses no measured value. The valence edge of Si is its bulk's, at the layer's middle in the clean stack, in each functional's own bands, and a crystal's includes spin–orbit coupling. Its distance from this cell's last filled level is our DFT code's, with r²SCAN's for PBEsol. A measurement from the Fermi level is higher by that level's height over the edge. Against measurements, this study's HSE06 values (r²SCAN's at metals) were off on average by 0.32 eV (28.4%) in 55 shifts of atoms at interfaces or defects (with the right sign in 50 of the 51 of 0.3 eV or more), 0.33 eV (12.1%) in 16 shifts between layers (with the right sign in 16 of the 16 of 0.3 eV or more) and 0.42 eV (42% of a typical shift of 1 eV) in 38 lines counted from another element's or from a metal's Fermi level. Our marks are 25% with nine right signs in ten for each of the first two groups, and 0.5 eV for the third. By those, the first misses. Without GeO₂'s values, whose miss led us to change Ge's PAW file, the first group was 0.29 eV (26.6%) off, and the first misses. 49 more measured values have no calculated one. A measured peak's assignment to a bonding is itself often inferred, and some were measured on another shell, as Ga's and Ge's 3d. Of the shifts in the first two groups, O's 12 were 0.50 eV (32.1%) off. As a test of the frozen core, HSE06's shifts between gas molecules were set against all-electron ΔSCF in PySCF: O 1s was, on average over 15 shifts, 0.02 eV (1%) off. Each value is one atom's, in one small model, and atoms of one bonding differ by a few tenths of an eV in a glass. The core is frozen but for the hole."}, {"for": ["25%: a dangling bond on Si, backed by two Si and one Ge (built at H122), 1.0 Å into the Si₀.₇₅Ge₀.₂₅ from interface 2: O233, 3.4 Å from the defect's centre, with bonds to two Si"], "about": "XPS binding energies by ΔSCF in VASP 6.6.1, with plane waves to 420 eV and PAW potentials, in the screened hybrid HSE06, the meta-GGA r²SCAN and the GGA PBEsol, each self-consistent. A binding energy is the total energy with one core electron taken from one atom, less the ground state's, with the atoms held. The valence electrons relax about the hole. The hole is spherical and has no spin, and the other core electrons are frozen, so there are no multiplets, spin–orbit splittings, satellites or widths. The structures were relaxed beforehand in our DFT code's HSE06. The runs have the one k-point (¼, ¼, ¼). The electron leaves the cell, and the hole's periodic images are removed by this study's own solution of Komsa and Pasquarello's model, with the layers' calculated optical permittivities. That leaves a lone hole at its nearest interface, with the thick layer on each side going on for ever, and with any layer of under 8.5 Å between them as it is. No layer has free carriers. The defect has the lowest form that a search found near its site, from starts that were built by rule or proposed by learned potentials. It's named as it was built, and its bonds show what it became. Only a few of the added and near atoms have a hole. Most near ones were picked for a bond to an added atom or for the largest change of their potential in our DFT code, so they aren't typical. Each charge has the spin that a search for lower electronic states found in our DFT code, and keeps it with the hole. Of the charges that stayed at the defect, those given are up to three that HSE06 has lowest as the Fermi level crosses the gap of Si₀.₇₅Ge₀.₂₅, with the one at its top, and the neutral one of a bare O vacancy. None under −4 was tried, and those over +4 only for some impurities and added protons. The defect's own images are removed by that model too, with static permittivities, and its cell is lined up with the clean stack at the far atoms. Each binding energy is calculated as a difference from the same line in a gas, and put on an absolute scale by the measured O 1s at 539.9 eV in H₂O (as given in Huang, J. Chem. Theory Comput., 20, 7990, 2024). A shift uses no measured value. The valence edge of Si₀.₇₅Ge₀.₂₅ is its bulk's, at the layer's middle in the clean stack, in each functional's own bands, and a crystal's includes spin–orbit coupling. Its distance from this cell's last filled level is our DFT code's, with r²SCAN's for PBEsol. A measurement from the Fermi level is higher by that level's height over the edge. Against measurements, this study's HSE06 values (r²SCAN's at metals) were off on average by 0.32 eV (28.4%) in 55 shifts of atoms at interfaces or defects (with the right sign in 50 of the 51 of 0.3 eV or more), 0.33 eV (12.1%) in 16 shifts between layers (with the right sign in 16 of the 16 of 0.3 eV or more) and 0.42 eV (42% of a typical shift of 1 eV) in 38 lines counted from another element's or from a metal's Fermi level. Our marks are 25% with nine right signs in ten for each of the first two groups, and 0.5 eV for the third. By those, the first misses. Without GeO₂'s values, whose miss led us to change Ge's PAW file, the first group was 0.29 eV (26.6%) off, and the first misses. 49 more measured values have no calculated one. A measured peak's assignment to a bonding is itself often inferred, and some were measured on another shell, as Ga's and Ge's 3d. Of the shifts in the first two groups, O's 12 were 0.50 eV (32.1%) off. As a test of the frozen core, HSE06's shifts between gas molecules were set against all-electron ΔSCF in PySCF: O 1s was, on average over 15 shifts, 0.02 eV (1%) off. Each value is one atom's, in one small model, and atoms of one bonding differ by a few tenths of an eV in a glass. The core is frozen but for the hole."}], "members": [{"member": "0%: a dangling bond on Si, backed by three Si (a centre of the Pb family) (built at H122), 1.0 Å into the Si from interface 2: O233, 3.4 Å from the defect's centre, with bonds to two Si", "HSE06": 0.01, "r²SCAN": 0.0, "PBEsol": -0.01}, {"member": "25%: a dangling bond on Si, backed by two Si and one Ge (built at H122), 1.0 Å into the Si₀.₇₅Ge₀.₂₅ from interface 2: O233, 3.4 Å from the defect's centre, with bonds to two Si", "HSE06": 0.01, "r²SCAN": 0.0, "PBEsol": -0.02}], "agreement": {"margin": 0.1, "all methods": {"on_each_member's_sign": {"agree": 0, "disagree": 0, "too_close_to_tell": 2}, "on_each_pair's_order": {"agree": 0, "disagree": 0, "too_close_to_tell": 1}}, "r²SCAN against HSE06": {"on_each_member's_sign": {"agree": 0, "disagree": 0, "too_close_to_tell": 2}, "on_each_pair's_order": {"agree": 0, "disagree": 0, "too_close_to_tell": 1}, "mean_difference": -0.01, "mean_absolute_difference_as_percent_of_the_mean_size": null, "mean_absolute_difference_in_changes_between_members_as_percent_of_their_mean_size": null}, "PBEsol against HSE06": {"on_each_member's_sign": {"agree": 0, "disagree": 0, "too_close_to_tell": 2}, "on_each_pair's_order": {"agree": 0, "disagree": 0, "too_close_to_tell": 1}, "mean_difference": -0.025, "mean_absolute_difference_as_percent_of_the_mean_size": null, "mean_absolute_difference_in_changes_between_members_as_percent_of_their_mean_size": null}}}]}